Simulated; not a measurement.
{"formula": "TeSe5", "space_group": "C2", "property": "surface energy and band edges", "of": {"face": "(1 0 0)", "terminations": ["2 Se, with TeSe at 0.87 Å beneath it as cut", "2 Se, with TeSe at 0.87 Å beneath it as cut"]}, "method": {"name": "r²SCAN+rVV10 on a slab, with HSE06 for the band edges that are marked so", "program": "dft", "known_error": "In our tests on ten faces, ionisation energies were on average 0.4 eV off in HSE06 and 0.8 in r²SCAN, and up to 1.1 and 1.7 too low (MgO), and seven faces' affinities 0.3 and 0.4 eV off on average, and up to 0.9 and 1.2; the surface energy is untested."}, "notes": ["Layers, chains or molecules can stay where the learned potential left them, with forces under the limit, so the outer atoms' moves are unsure.", "The cut breaks no bond between nearest neighbours.", "The slab's two sides end in the same planes, but their atoms may lie differently, so its energy and stress are their means, and any pair of numbers has one for each.", "The slab is bare and stoichiometric. A learned potential (PET-OMat) chose its cut and starting positions, from which r²SCAN+rVV10 relaxed it, with its middle held. A reconstruction may have been missed.", "The values leave out spin–orbit coupling.", "The remaining notes are on the crystal's structure and ground state.", "Without spin–orbit coupling, a narrow gap in r²SCAN+rVV10 of a compound of Sb, Te, Hg or Tl can be too wide as well as too narrow."], "structure": {"cell": {"a": 7.542, "b": 4.278, "c": 10.382, "beta": 90.66}, "sites": [["Te", "2a", 0, 0, 0], ["Se", "2b", 0, 0.9516, 0.5], ["Se", "4c", 0.1146, 0.6126, 0.3391], ["Se", "4c", 0.1149, 0.6164, 0.824]], "relaxed_in": "r²SCAN+rVV10", "starting_structure": "a calculated one, made by putting other elements into a structure from the Materials Project or the Crystallography Open Database and relaxing it with the learned potential PET-OMat", "slab": {"atoms": 36, "thickness_A": 22.6, "surface_cell": {"a": 4.28, "b": 10.38, "gamma": 90.0}}}, "values": {"mean_surface_energy_J_per_m2": 0.19, "ionisation_energy_eV": [5.21, 5.21], "electron_affinity_eV": [4.3, 4.3], "ionisation_energy_hse06_eV": [5.42, 5.42], "electron_affinity_hse06_eV": [4.05, 4.05], "mean_tensile_surface_stress_averaged_over_directions_N_per_m": 0.3, "outer_atoms_move_out_from_slab_middle_A": [{"Se": -0.01}, {"Se": -0.01}]}, "ground_state": {"method": "r²SCAN+rVV10", "program": "dft", "energy_above_hull_meV_per_atom": 1, "magnetic_order": "none"}, "notes_on_the_results": {"notes": ["The remaining notes are on the crystal's structure and ground state.", "The crystal's relaxation began in space group P1 with 6 atoms in the primitive cell, and ended within 0.03 Å of the higher symmetry of space group C2."]}, "run_times": {"this_property": ["The learned potential PET-OMat, first guess at the structure, which DFT may not use (6 atoms): 11 s on 4 vCPUs (AMD EPYC).", "The learned potential PET-OMat, screening and relaxations of candidate slabs, 4 runs (at most 128 atoms): from 57 s (1 face) to 2.9 min (13 faces) on 16 vCPUs, summing to 6.5 min.", "r²SCAN+rVV10 single point, 27 runs: from 14 s (24 atoms, 10 k-points, cell with vacuum) to 6.8 min (84 atoms, 35 k-points, cell with vacuum) on 16 vCPUs (AMD EPYC), summing to 43 min.", "r²SCAN+rVV10 single point, 5 runs: from 11 s (6 atoms, 70 k-points) to 36 s (24 atoms, 6 k-points, cell with vacuum) on 4 vCPUs (AMD EPYC), summing to 97 s.", "r²SCAN+rVV10 relaxation in a fixed cell, 10 runs (cell with vacuum): from 23 s (24 atoms, 8 k-points, 4 steps) to 5.0 min (84 atoms, 6 k-points, 7 steps) on 16 vCPUs (AMD EPYC), summing to 19 min.", "r²SCAN+rVV10 single point with band energies, 5 runs (cell with vacuum): from 65 s (36 atoms, 10 k-points, bands at 26 k-points) to 5.9 min (84 atoms, 12 k-points, bands at 17 k-points) on 16 vCPUs (AMD EPYC), summing to 19 min.", "r²SCAN+rVV10 single point with band energies, 2 runs (6 atoms, bands at 1 k-point): 11 s (96 k-points) and 13 s (50 k-points) on 4 vCPUs (AMD EPYC).", "HSE06 single point with band energies (6 atoms, 96 k-points, bands at 6 k-points): 34 s on 16 vCPUs (AMD EPYC).", "HSE06 single point (24 atoms, 6 k-points, cell with vacuum): 11 min on 16 vCPUs (AMD EPYC).", "HSE06 single point, 4 runs (4 k-points, cell with vacuum): from 46 min (48 atoms) to 2.0 h (60 atoms) on 32 vCPUs (AMD EPYC), summing to 5.4 h.", "Together these used 201 vCPU-hours.", "These runs were for 6 cuts of its faces together."]}}